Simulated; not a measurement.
{"formula": "La2Fe3", "space_group": "P-3m1", "property": "band gap", "method": {"name": "HSE06, without phonons or spin–orbit coupling", "program": "dft", "known_error": "In our tests HSE06 closed several narrow gaps, of up to 0.3 eV, and an optical one of 0.75 eV. A zero can also be false where the real crystal has a lower symmetry."}, "notes": ["The remaining notes are on the crystal's structure and ground state.", "r²SCAN puts the magnetic metals Cr, Fe and Co too low in energy beside many of their compounds, so one that has been made can seem unstable, most of all where that element is among its competing phases.", "r²SCAN+rVV10 can give a metal moments that are too large, or that the real one lacks, and can choose the wrong order."], "caution": "The crystal's structure or ground state is in some doubt; see the notes after the results.", "structure": {"cell": {"a": 4.118, "c": 7.768}, "sites": [["La", "2d", "1/3", "2/3", 0.3106], ["Fe", "1a", 0, 0, 0], ["Fe", "2d", "1/3", "2/3", 0.9362]], "relaxed_in": "r²SCAN+rVV10", "starting_structure": "a calculated one from the Alexandria database"}, "values": {"band_gap_eV": 0.0}, "ground_state": {"method": "r²SCAN+rVV10", "program": "dft", "energy_above_hull_meV_per_atom": 162, "band_gap_eV": 0.0, "magnetic_order": "antiferromagnetic"}, "notes_on_the_results": {"notes": ["The remaining notes are on the crystal's structure and ground state.", "The crystal's strongest bonds, judged by their lengths, formed layers before its relaxation, and now form a three-dimensional network."]}, "run_times": {"this_property": ["HSE06 single point with band energies (10 atoms, 98 k-points, bands at 7 k-points, spin-polarised): 76 s on 16 vCPUs (AMD EPYC).", "HSE06 single point (10 atoms, 98 k-points, spin-polarised): 36 s on 16 vCPUs (AMD EPYC).", "Together these used 30 vCPU-minutes."]}}